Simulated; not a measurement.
{"film": "amorphous In–Ga–Zn oxide (In:Ga:Zn = 3:1:2)", "defect": "one added H", "method": "Plane-wave PAW DFT in VASP 6.6.1, with the potentials In_d, Ga_d_GW, Zn, O and H, at 450 eV, in a periodic amorphous cell of about 72 metal atoms, made self-consistent at the one k-point (¼, ¼, ¼). Each run begins with a rough one in PBEsol, which in a charged cell gives a BRMIX warning, as it starts from neutral atoms. Every run is a single point at a structure that r²SCAN relaxed in our DFT code, in a cell that a learned potential had quenched. A defect's structure is a minimum from a search about one site. It needn't be the lowest there, nor its charge the stable one. The cell has one defect for about 100 O, and a uniform background cancels any charge. Its O are matched to the perfect film's by the least movement, which also names any vacant site, and a distance from the defect is from the nearest of that site and its H. The O K edge is the absorption of X-rays by one O's 1s electron, in the dipole approximation, as the mean of three polarisations. The cell is made self-consistent, without spin, with a whole 1s electron or half of one taken from that O and from the cell, in the meta-GGA r²SCAN or LAK. With that density held, the empty levels are found at four special k-points. A line's energy is its level, plus the cost in total energy of the whole hole in the same functional, plus one constant for each method, which puts crystalline ZnO's highest peak at 537.6 eV, the median of seven published spectra, which span 1.1 eV. Lines are Gaussians, 1 eV wide at half height, and there are no vibrations or excitations of a second electron. Everything is for 528 to 548 eV. The edge is where the cross-section first reaches 0.25 Mb, the mean energy is weighted by it, and a peak is a maximum that stands out by 3% of the highest. An initial-state shift is the depth of r²SCAN's 1s level with no hole, less the mean in the perfect cell. For that, the levels of the half of the atoms that lie furthest from the defect are aligned with the perfect cell's. The O is the hydroxyl's, or at a vacancy the one within 4 Å whose level the vacancy changes most, up or down. It's compared with the O at the same site of the perfect film. A film's spectrum would be the mean over all its O. The initial-state shifts aren't corrected for the charged defect's periodic images or background. In, Ga and Zn count as bonded to O within 2.65, 2.35 and 2.5 Å, and to H within 2.45, 2.2 and 2.25, and H to O within 1.3.", "film's_making": "The film is modelled by 7 cubic, periodic and stoichiometric cells of 168 atoms, with no surface and no hydrogen of their own. A learned potential cooled each from a melt, at 10 K/ps from 1,900 to 700 K, at no pressure. 1 more of this film's cells was dropped for beginning to crystallise. r²SCAN relaxed the cells to zero pressure, though a cube keeps a shear stress of about 1 GPa, and aged them: it put a vacancy (neutral, and +2) or a proton at each O, or a hydride beside each metal atom, relaxed, undid that and relaxed again, and kept any form that was over 0.04 eV lower with no O–O or metal–metal bond. A wider search can still find lower ones. A sputtered or ALD film isn't made so, and its structure may differ.", "known_errors": "At three sites in r²SCAN with a whole hole, a 3×3×3 mesh in place of the four k-points changed the cross-section by 1% on average, and moved the edge and peaks by at most 0.1 eV, though a faint peak can come or go. No larger cell was tried, and no second code has repeated a spectrum.", "lab_check": "Six measured peaks of crystalline β-Ga₂O₃, In₂O₃ and Mg(OH)₂ were compared with our nearest ones. On the scale that we had fixed beforehand, from the highest peaks of ZnO and MgO, r²SCAN's with a whole hole were 1.0 eV off on average, or 30% of the peaks' spacing, which misses our bar of 15%. That matched different peaks of MgO, so after seeing the spectra we set the scale here on ZnO alone. On it the miss is 0.5 eV (15%) with a whole hole in either functional, which is no fresh test. Half a hole does as well on the oxides, but gives no separate first peak in the hydroxide. The heights weren't checked, and we found no measured spectrum of a film like these or of a defect.", "series": "O K edges: added H atoms in amorphous In–Ga–Zn oxide (In:Ga:Zn = 3:1:2)", "cell": {"name": "cell 5, site 82", "atoms_with_no_defect": "In36 Ga12 Zn24 O96", "side_Å": 13.01, "film's_density_g/cm³": 6.19}, "charge": "+1", "hydrogen_is": "a hydroxyl", "atoms_within_4_Å_of_the_defect_or_described_below,_by_their_numbers_in_this_cell,_xyz_in_Å": "H 168: 0.00 0.00 0.00; O 82: 0.18 0.73 -0.62; O 119: -0.58 -1.67 1.02; O 94: 1.18 0.84 1.95; In 13: -1.19 0.52 -2.25; In 30: -0.58 -0.22 2.60; In 1: 2.12 0.28 -1.78; Ga 42: -0.67 -2.68 -0.59; In 25: 1.31 2.53 0.62; O 122: -0.99 -1.78 -2.20; O 128: -2.14 1.06 2.01; O 145: 2.85 -1.25 -0.48; O 126: 2.95 1.47 -0.19; O 87: -3.11 0.43 -1.16; In 0: 3.10 -0.03 1.34; O 134: 0.68 0.22 -3.32; Zn 54: -3.13 1.66 0.29; O 130: 0.90 -3.63 -0.47; O 113: 0.82 3.65 -1.03; Zn 68: -2.14 -2.78 1.84; Zn 50: 0.48 -1.75 -3.55", "O": "atom 82", "is": "a hydroxyl's O", "neighbours_(and_how_many_O_each_metal_has)": "In at 2.14 Å (6 O), In at 2.31 Å (6 O), In at 2.46 Å (6 O); H at 0.977 Å", "from_the_defect_Å": 0.98, "in_the_perfect_film": "In at 2.07 Å (6 O), In at 2.13 Å (6 O), In at 2.15 Å (6 O)", "moved_from_there_Å": 0.44, "initial-state_shift_in_r²SCAN_eV": 0.8, "of_which_the_change_from_the_perfect_film_eV": 1.51, "absorption_in_the_perfect_film": {"cross-section_in_Mb_at_every_0.5_eV_from_528_eV": {"r²SCAN, whole hole": "0.00 0.00 0.00 0.01 0.02 0.07 0.18 0.37 0.59 0.84 0.98 0.86 0.73 0.68 0.70 0.62 0.53 0.54 0.63 0.71 0.73 0.71 0.70 0.72 0.65 0.49 0.39 0.37 0.33 0.29 0.28 0.28 0.29 0.29 0.30 0.30 0.28 0.26 0.26 0.28 0.29", "r²SCAN, half a hole": "0.00 0.00 0.01 0.02 0.05 0.12 0.22 0.35 0.52 0.83 1.02 0.93 0.85 0.88 0.83 0.64 0.56 0.63 0.77 0.89 0.89 0.82 0.85 0.94 0.88 0.69 0.59 0.50 0.40 0.36 0.34 0.34 0.34 0.35 0.35 0.33 0.30 0.29 0.29 0.30 0.31", "LAK, whole hole": "0.00 0.00 0.00 0.01 0.03 0.07 0.19 0.38 0.58 0.83 0.97 0.86 0.75 0.70 0.69 0.62 0.53 0.52 0.59 0.65 0.68 0.66 0.65 0.69 0.64 0.49 0.39 0.37 0.33 0.29 0.29 0.29 0.29 0.28 0.29 0.29 0.28 0.26 0.27 0.28 0.29"}, "peaks_in_eV_(and_Mb)": {"r²SCAN, whole hole": "533.0 (0.98), 538.0 (0.73)", "r²SCAN, half a hole": "533.0 (1.02), 534.6 (0.89), 537.7 (0.91), 539.6 (0.95)", "LAK, whole hole": "533.0 (0.97), 538.0 (0.68), 539.6 (0.69)"}, "edge_eV": {"r²SCAN, whole hole": 531.21, "r²SCAN, half a hole": 531.12, "LAK, whole hole": 531.16}, "mean_energy_eV": {"r²SCAN, whole hole": 537.92, "r²SCAN, half a hole": 538.07, "LAK, whole hole": 537.91}}, "absorption_with_the_defect": {"cross-section_in_Mb_at_every_0.5_eV_from_528_eV": {"r²SCAN, whole hole": "0.00 0.00 0.00 0.00 0.00 0.00 0.00 0.00 0.02 0.06 0.16 0.34 0.59 0.83 0.93 1.14 1.48 1.22 0.81 0.70 0.74 0.82 0.90 0.93 0.76 0.63 0.63 0.60 0.56 0.53 0.45 0.35 0.28 0.25 0.27 0.29 0.31 0.30 0.30 0.32 0.33", "r²SCAN, half a hole": "0.00 0.00 0.00 0.00 0.00 0.00 0.00 0.01 0.03 0.08 0.17 0.31 0.52 0.79 0.85 0.77 0.87 0.97 0.89 0.77 0.77 0.83 1.07 1.27 1.13 0.99 0.92 0.85 0.85 0.81 0.64 0.45 0.35 0.33 0.36 0.36 0.34 0.33 0.35 0.36 0.36", "LAK, whole hole": "0.00 0.00 0.00 0.00 0.00 0.00 0.00 0.00 0.02 0.06 0.14 0.30 0.53 0.78 0.97 1.24 1.56 1.27 0.81 0.69 0.69 0.76 0.82 0.88 0.77 0.60 0.58 0.59 0.56 0.53 0.47 0.38 0.30 0.26 0.26 0.29 0.31 0.31 0.30 0.31 0.33"}, "peaks_in_eV_(and_Mb)": {"r²SCAN, whole hole": "536.0 (1.49), 539.3 (0.94)", "r²SCAN, half a hole": "534.8 (0.87), 536.5 (0.97), 539.5 (1.27)", "LAK, whole hole": "536.0 (1.57), 539.5 (0.88)"}, "edge_eV": {"r²SCAN, whole hole": 533.28, "r²SCAN, half a hole": 533.3, "LAK, whole hole": 533.36}, "mean_energy_eV": {"r²SCAN, whole hole": 539.01, "r²SCAN, half a hole": 539.62, "LAK, whole hole": 539.02}}, "change_from_the_perfect_film_eV": {"edge": {"r²SCAN, whole hole": 2.07, "r²SCAN, half a hole": 2.19, "LAK, whole hole": 2.19}, "mean energy": {"r²SCAN, whole hole": 1.09, "r²SCAN, half a hole": 1.55, "LAK, whole hole": 1.11}}, "run_times": ["r²SCAN ground state, with core levels and field gradients, in VASP, 2 runs (168 to 169 atoms): 627 to 674 s each on 16 vCPUs (AMD EPYC, Intel Xeon).", "r²SCAN single point with a core hole, and its absorption at that density, in VASP, 2 runs (168 to 169 atoms): 2,261 to 4,782 s each on 16 vCPUs (AMD EPYC, Intel Xeon).", "r²SCAN single point with half a core hole, and its absorption at that density, in VASP, 2 runs (168 to 169 atoms): 2,029 to 2,430 s each on 16 vCPUs (AMD EPYC, Intel Xeon).", "LAK single point with a core hole, and its absorption at that density, in VASP, 2 runs (168 to 169 atoms): 1,634 to 2,486 s each on 16 vCPUs (AMD EPYC).", "LAK ground state, with core levels and field gradients, in VASP, 2 runs (168 to 169 atoms): 633 to 844 s each on 16 vCPUs (AMD EPYC, Intel Xeon)."]}